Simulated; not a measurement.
{"formula": "Cs3Mn2O4", "space_group": "P2_1/c", "property": "altermagnetism and spin splitting", "method": {"name": "r²SCAN+U (U = 1.7 eV on Mn)", "program": "dft", "known_error": "Its classing of a given order agreed with a second analysis for all 137 antiferromagnets in our tests, and r²SCAN overstated the largest splitting by 40% in the one metal that we set against photoemission (Yang et al., arXiv:2405.12575)."}, "notes": ["These values belong to the calculated collinear order, which may well not be the real one, and another order would have others.", "The remaining notes are on the crystal's structure and ground state.", "In our tests on oxides, the gap in r²SCAN with a U missed measured ones by 0.5 eV on average, and was about as often too wide as too narrow.", "r²SCAN+U can choose the wrong magnetic order, or give one to a crystal that really has none."], "caution": "Some of these results are doubtful; see the notes after them.", "structure": {"cell": {"a": 12.795, "b": 10.864, "c": 12.758, "beta": 118.77}, "sites": [["Cs", "4e", 0.0069, 0.141, 0.1044], ["Cs", "4e", 0.0914, 0.021, 0.6743], ["Cs", "4e", 0.1363, 0.6724, 0.729], ["Cs", "4e", 0.3416, 0.1603, 0.2673], ["Cs", "4e", 0.4376, 0.0018, 0.8297], ["Cs", "4e", 0.4765, 0.6627, 0.8929], ["Mn", "4e", 0.2007, 0.2424, 0.4508], ["Mn", "4e", 0.2452, 0.5066, 0.0043], ["Mn", "4e", 0.2579, 0.0077, 0.9855], ["Mn", "4e", 0.2979, 0.7432, 0.5444], ["O", "4e", 0.1217, 0.1014, 0.961], ["O", "4e", 0.1474, 0.6453, 0.9777], ["O", "4e", 0.1507, 0.0817, 0.3593], ["O", "4e", 0.2838, 0.6284, 0.4079], ["O", "4e", 0.2883, 0.1355, 0.6016], ["O", "4e", 0.289, 0.5861, 0.6247], ["O", "4e", 0.3223, 0.1406, 0.9391], ["O", "4e", 0.3915, 0.5976, 0.0782]], "relaxed_in": "r²SCAN+U (U = 1.7 eV on Mn)", "starting_structure": "a measured one from the Crystallography Open Database"}, "values": {"is_altermagnet": true, "largest_spin_moment_within_a_sphere_μB": 3.9, "wave_type": "d", "mean_splitting_in_the_top_1_eV_of_filled_states_eV": 0.003, "mean_splitting_in_the_bottom_1_eV_of_empty_states_eV": 0.004, "largest_splitting_in_those_filled_states_eV": 0.014, "is_clearly_below_other_sorts_of_order": false, "best_other_order_less_best_altermagnet_meV_per_magnetic_atom": 0.0}, "ground_state": {"method": "r²SCAN+U", "program": "dft", "energy_above_hull_meV_per_atom": 0, "magnetic_order": "antiferromagnetic", "kind_of_order_is_decided_in_this_method": false}, "notes_on_the_results": {"notes": ["In the calculated order, spins are opposed in all of the Mn1–Mn2 pairs at 2.78 Å and in all of the Mn2–Mn4 pairs at 2.79 Å. An element's sites are numbered as they come in the structure. The real crystal's pattern can be another.", "It is an altermagnet, of d-wave type. No translation or inversion takes one spin's atoms to the other's, but a twofold screw rotation does. So the two spins' bands are split, with a sign that changes across two surfaces through Γ. Of the orders that were searched, the best that isn't an altermagnet lies within 0.5 meV per Mn of it, which is too close to rank. That compares the best order of each sort on the structure and k-points of the search's rougher runs, and so leaves out what each gains by relaxing. The two oppose about the same shares of the near pairs of spins, so a list of orders by those shares may show them as one. An order that alternates from cell to cell is no altermagnet. For each of the 7 distinct ways to double the cell, the one that is most like this order was also run, with no atom moved from this order's own relaxed structure. The lowest of those, which alternates across the (100) planes, lies within 0.5 meV per Mn of it, which is too close to rank. The energy that is given for the best other order counts the lowest of the doubled cells too.", "The splittings leave out spin–orbit coupling, and are between each band and the same band of the other spin at its k-point. A mean splitting is over a mesh of 251 k-points that is skewed to keep off the planes where symmetry allows no splitting. The largest splitting found in the top 1 eV of the filled states is 0.014 eV, between −0.61 and −0.60 eV from the valence top, at a point near k = (0.21, 0.21, 0.06). Bands are paired in order of energy, which understates a splitting where they cross. Here k is in the reciprocal axes of the conventional cell.", "The remaining notes are on the crystal's structure and ground state.", "The magnetic order is undecided, since the lowest states are too close to rank with confidence.", "The gap depends on the order: in r²SCAN+U and on the same k-points, another state, with a net moment of 0.5 μB per formula unit, has a gap that is 0.06 eV narrower."]}, "run_times": {"this_property": ["r²SCAN+U single point with band energies (72 atoms, 36 k-points, bands at 125 k-points, spin-polarised): 12 min on 16 vCPUs (AMD EPYC).", "r²SCAN+U single point, 8 runs (spin-polarised): from 2.1 min to 14 min (both of those: 144 atoms, 16 k-points) on 16 vCPUs, summing to 58 min.", "Together these used 18 vCPU-hours."]}}